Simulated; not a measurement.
{"formula": "Sc2(CN2)3", "space_group": "C2/m", "property": "orbital make-up of the electronic states", "method": {"name": "r²SCAN, with Löwdin's projections of the states", "program": "our DFT code", "known_error": "In our tests on 61 crystals, our DFT code and VASP agreed within 0.05 eV on a centre and 1 point on a share nine times in ten, but another choice of orbitals often changes a share by 10 to 60% of itself, and typically moves a centre by 0.1 eV, or by 0.3 for an early metal's d and 0.7 for a metal's p."}, "notes": ["Our DFT code projects the states on free atoms' orbitals, made orthogonal by Löwdin's method, and our own script averages over energy, so counts and shares are approximate.", "A shell's centre is the mean energy of the middle 80% of its filled states, over all its element's atoms, and its marks are the means around their 10% and 90% points. Its count includes its share of the bonds, so a formally empty shell has one too.", "What a shell has below the lowest energy that is counted, as in the 2s bands of N, O and F, is left out, so its count can be short.", "Energies are from the valence-band top, and states are counted down to −12 eV. A shell may have gaps between its marks, so its centre is a mean and needn't be a level. Weight in a distant band can pull a mark far out, and the centre too.", "The shares of the highest filled and the lowest empty state are means over any states that are degenerate with them. Those within 0.3 eV can differ, since a flatter band nearby can outweigh that state.", "The rest of the states lies in shells that aren't named, such as most elements' outer s, or in no orbital, as between the atoms. Most metals' empty p shells aren't projected on, so their neighbours' counts and shares take in part of that weight.", "The d shell of Sc is wide enough to take in part of the neighbours' states, so its weight in the filled states can be too high.", "The remaining notes are on the crystal's structure and ground state.", "The gap in r²SCAN is typically 20 to 30% too narrow, by our tests."], "values": {"filled_shells": {"Sc 3d": {"electrons_per_atom": 1.3, "centre_eV": -3.96, "lower_mark_eV": -7.0, "upper_mark_eV": -1.1}, "C 2p": {"electrons_per_atom": 1.9, "centre_eV": -5.34, "lower_mark_eV": -6.9, "upper_mark_eV": -3.9}, "N 2p": {"electrons_per_atom": 3.9, "centre_eV": -3.96, "lower_mark_eV": -7.1, "upper_mark_eV": -0.9}}, "shares_within_0.3_eV_of_the_valence_band_top_percent": {"N 2p": 95, "Sc 3d": 3, "C 2p": 1, "the rest": 1}, "shares_within_0.3_eV_of_the_conduction_band_bottom_percent": {"Sc 3d": 72, "C 2p": 17, "N 2p": 7, "the rest": 4}, "shares_of_the_highest_filled_state_percent": {"N 2p": 99, "the rest": 1}, "shares_of_the_lowest_empty_state_percent": {"Sc 3d": 70, "C 2p": 19, "N 2p": 6, "the rest": 5}}, "structure": {"cell": {"a": 13.624, "b": 3.507, "c": 5.061, "beta": 95.84}, "sites": [["Sc", "4i", 0.1331, 0, 0.5651], ["C", "2a", 0, 0, 0], ["C", "4i", 0.3287, 0, 0.9074], ["N", "4i", 0.0131, 0, 0.2424], ["N", "4i", 0.3087, 0, 0.6628], ["N", "4i", 0.3449, 0, 0.1455]], "relaxed_in": "r²SCAN", "starting_structure": "a calculated one from the Alexandria database"}, "ground_state": {"method": "r²SCAN", "program": "our DFT code", "energy_above_hull_meV_per_atom": 66, "magnetic_order": "none"}, "notes_on_the_results": {"notes": ["The remaining notes are on the crystal's structure and ground state.", "The crystal lies 66 meV per atom above another structure of this formula, one from the Materials Project in space group R-3c."]}, "run_times": {"this_property": ["Our DFT code, r²SCAN single point with density of states (11 atoms, 320 k-points, 2,816-point k-mesh for the density of states): 23 s on 16 vCPUs (AMD EPYC)."]}}